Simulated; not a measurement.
{"formula": "Ca3Ir3Si8", "space_group": "F-43m", "property": "Mössbauer parameters", "of": {"nucleus": "193Ir"}, "method": {"name": "r²SCAN", "program": "dft", "known_error": "These runs use the DFT code's usual PAW data, as the ground state did."}, "notes": ["The hyperfine field rests on the calculated magnetic order, leaves out its orbital and dipolar parts, which can be as large, and isn't given as a value. It has hardly been tested at this nucleus, and may be several times off.", "Spin–orbit coupling is left out, which can move the gradients at and beside Ir. In our tests it moved some heavy elements' by next to nothing, and Bi's in Bi₂Se₃ by over half.", "The gradients are those of the magnetic state, whose order, uneven filling of the orbitals or slight distortion can give a site a gradient or an asymmetry that the structure's symmetry forbids.", "The line was fitted to shifts from −2.26 to +0.26 mm/s, so one outside that range may be further off.", "The remaining notes are on the crystal's structure and ground state.", "r²SCAN can give a metal moments that are too large, or that the real one lacks, and can choose the wrong order."], "caution": "The crystal's structure or ground state is in some doubt; see the notes after the results.", "structure": {"cell": {"a": 12.544}, "sites": [["Ca", "4a", 0, 0, 0], ["Ca", "4c", 0.25, 0.25, 0.25], ["Ca", "16e", 0.649, 0.649, 0.649], ["Ir", "24f", 0.255, 0, 0], ["Si", "16e", 0.4266, 0.4266, 0.4266], ["Si", "48h", 0.1771, 0.1771, 0.0332]], "relaxed_in": "r²SCAN", "starting_structure": "a guess, made by putting other elements into another crystal's structure, and relaxing or resizing it with learned potentials"}, "values": {"sites": {"Ir": {"isomer_shift_mm_per_s": 0.35, "quadrupole_splitting_mm_per_s": -0.82, "Vzz_1e21_V_per_m2": -5.23, "asymmetry": 0.36, "Vzz_axis": "along ⟨100⟩", "contact_hyperfine_field_T": null}}}, "ground_state": {"method": "r²SCAN", "program": "dft", "energy_above_hull_meV_per_atom": 98, "magnetic_order": "ferromagnetic", "kind_of_order_is_decided_in_this_method": false}, "notes_on_the_results": {"notes": ["The parameters are for atoms at rest. Velocities are for the γ ray of 73 keV. The splitting has the sign of eQVzz, for the ground level's tabulated quadrupole moment Q of +751 mb (Stone, IAEA, INDC(NDS)-0833, 2021).", "At Ir the calculation gives a contact hyperfine field of +3.3 T, counted as positive along the crystal's net spin moment.", "By Löwdin's projections in the DFT code, Ir's d orbitals hold 8.12 electrons, and dxy + dx²−y² − (dxz + dyz)/2 − dz² is −0.02, with z along the axis of Vzz. These counts move charge from anions to cations, so they compare only between sites with like neighbours, and to about 0.03 electron. A positive imbalance makes Vzz more positive, but uneven p orbitals, which aren't counted, often outweigh it.", "The isomer shift is against Ir metal, from the density at the nucleus by a straight line that is fitted to the measured shifts of 7 sites. So few sites make the known error itself unsure, and five of them are complex ions, which we calculated in salts of our own choice.", "The remaining notes are on the crystal's structure and ground state.", "The magnetic order is undecided, since a rougher run with opposed spins, which are slight within the atomic spheres, ended near or below parallel spins and wasn't followed up.", "The ground state's Fermi level lies about 0.2 eV below a gap of about 0.5 eV, with 1 hole between them for every 28 atoms.", "Spin–orbit coupling takes the ground state's density of states at the Fermi level from 0.30 to 0.36 per eV per atom."]}, "run_times": {"this_property": ["r²SCAN single point with electric field gradients (28 atoms, 6×6×6 k-mesh, spin-polarised): 5.2 min on 4 vCPUs (Intel Xeon).", "r²SCAN single point with electric field gradients on a coarser k-mesh as a check (28 atoms, 5×5×5 k-mesh, spin-polarised): 3.8 min on 4 vCPUs (Intel Xeon).", "r²SCAN single point (28 atoms, 6×6×6 k-mesh, spin-polarised): 76 s on 16 vCPUs (Intel Xeon).", "Together these used 56 vCPU-minutes."]}}